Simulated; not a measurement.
{"formula": "RbNiH3", "space_group": "P6_3/mmc", "property": "band gap", "method": {"name": "HSE06, without phonons or spin–orbit coupling", "program": "dft", "known_error": "In our tests on 44 magnetic insulators of 3d metals, HSE06 missed the measured gap, mostly an edge of absorption, by 0.7 eV on average, and was usually too wide."}, "notes": ["Whether the gap is direct is judged in the zone of the magnetic cell, which is twice as large as the crystal's primitive cell and folds its bands.", "HSE06 can open a false gap in a magnetic chalcogenide, pnictide or intermetallic compound of V, Cr, Fe, Co or Ni that is really a metal, or make a real gap far too wide: in one of our tests three times the measured one.", "Excitations within a partly filled d shell can absorb light far below this gap.", "The remaining notes are on the crystal's structure and ground state.", "r²SCAN can choose the wrong magnetic order, or give one to a crystal that really has none."], "structure": {"cell": {"a": 5.863, "c": 4.65}, "sites": [["Rb", "2c", "1/3", "2/3", 0.25], ["Ni", "2a", 0, 0, 0], ["H", "6h", 0.8803, 0.7606, 0.25]], "relaxed_in": "r²SCAN", "starting_structure": "a calculated one, made by putting other elements into a structure from the Materials Project or the Crystallography Open Database and relaxing it with the learned potential PET-OMat"}, "values": {"band_gap_eV": 2.93, "gap_type": "direct", "least_direct_gap_eV": 2.93, "sizes_of_the_largest_moments_within_atomic_spheres_μB": {"Ni": 1.1}}, "ground_state": {"method": "r²SCAN", "program": "dft", "energy_above_hull_meV_per_atom": 0, "band_gap_eV": 1.21, "magnetic_order": "antiferromagnetic"}, "run_times": {"this_property": ["HSE06 single point with band energies (20 atoms, 30 k-points, bands at 5 k-points, spin-polarised): 22 s on 16 vCPUs (AMD EPYC)."]}}